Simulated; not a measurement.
{"formula": "LiScSe2", "space_group": "R-3m", "property": "lattice thermal conductivity", "of": {"temperature_K": 600}, "method": {"name": "the phonons' Boltzmann equation with three-phonon, four-phonon and isotope scattering, and wave-like tunnelling between branches, on forces from r²SCAN", "program": "Our DFT code, phono3py 4.13 and FourPhonon 1.3, with our own scripts for the force constants", "known_error": "In our tests near 300 K, some in PBEsol, crystals that were too anharmonic for this method or had imaginary modes came out at 0.3 to 4 times the measured value."}, "notes": ["The crystal is taken as perfectly ordered, and any mixing of its elements on one kind of site, as in a solid solution, would usually lower the conductivity, and greatly if their masses differ widely.", "Wavevectors q are in the reciprocal axes of the conventional cell.", "The remaining notes are on the crystal's structure and ground state.", "The gap in r²SCAN is typically 20 to 30% too narrow, by our tests."], "caution": "Some of these results are doubtful; see the notes after them.", "structure": {"cell": {"a": 3.859, "c": 19.197}, "sites": [["Li", "3a", 0, 0, 0], ["Sc", "3b", 0, 0, 0.5], ["Se", "6c", 0, 0, 0.247]], "relaxed_in": "r²SCAN", "starting_structure": "a calculated one, made by putting other elements into a structure from the Materials Project or the Crystallography Open Database and relaxing it with the learned potential PET-OMat"}, "values": {"conductivity_W_per_m_K": null}, "ground_state": {"method": "r²SCAN", "program": "our DFT code", "energy_above_hull_meV_per_atom": 0, "magnetic_order": "none"}, "notes_on_the_results": {"notes": ["The conductivity isn't settled, since at 600 K the calculated widths of its phonons are on average 34.2% of their frequencies, counting none as over 100%, and we trust this perturbation theory only up to 8%. Without four-phonon scattering, whose calculated rates are unsure once they are so high, the mean width would be 4.4%. The fitted force constants give no imaginary phonon.", "The solution itself came to 1.70 W/(m K), as a mean over directions. That and the figures below may be far off, and count as no values. In our tests, crystals that were too anharmonic mostly came out at 0.4 to 0.9 times their measured conductivities, but CuI at 4 times. The force constants were fitted to the forces in 108 randomly displaced supercells, with Born charges found by perturbation theory in our DFT code with r²SCAN.", "By direction, the solution came to 2.13 W/(m K) in the plane of a and b, and 0.83 along c.", "The heat capacity is 1.98 MJ/(m³ K). In displacements as large as classical thermal motion's, the cubic forces are 29% of the harmonic ones. The strongest bonds set that figure, which says little of a loosely held atom. Over all the modes, most of which carry little heat, the phonons' widths are on average 34.2% of their frequencies, and would be 4.4% without four-phonon scattering. Four-phonon collisions make 24% of the scattering of those that carry the heat.", "Half of the heat is carried by phonons below 79 cm⁻¹, and nine tenths below 138, in a spectrum that reaches 336. Half is carried by free paths of over 5.2 nm, in modes that hold 3.8% of the heat capacity. Half is carried by phonons that are faster than 2.4 km/s, and half by those that live longer than 2.3 ps. These medians follow whichever modes still carry the heat, so more scattering can raise them. Those figures are of the mean over directions. In the worst one, half of the heat is carried by modes that hold 0.35% of the heat capacity, and the carriers' velocities have a median component that way of 1.8 km/s, and their lifetimes a median of 4.1 ps. In the best, those are 2.5%, 1.9 km/s and 2.2 ps.", "By frequency, in steps of 25 cm⁻¹ from zero, the shares of the heat are 8, 18, 21, 25, 15, 6, 1, 0, 0 and 1%, with 5% above 250. By branch, counted from the lowest at each wavevector, the first 6 carry 18, 39, 30, 2, 4 and 0%, and the other 6 together 6%.", "These are the 8 modes with the largest shares of the heat on this mesh of 3,249 wavevectors, each with its number of equivalent wavevectors, its frequency, speed and lifetime, and their joint share: branch 3 at q = (1/19, 0, 0), ×6, 27 cm⁻¹, 5.2 km/s, 14 ps, 3.9%; branch 2 at q = (1/19, 0, 1/3), ×6, 22 cm⁻¹, 2.8 km/s, 30 ps, 2.3%; branch 2 at q = (1/19, 0, 0), ×6, 17 cm⁻¹, 3.1 km/s, 14 ps, 1.4%; branch 2 at q = (0, 1/19, 1/3), ×6, 23 cm⁻¹, 2.8 km/s, 16 ps, 1.4%; branch 3 at q = (0, 0, 1/3), ×2, 25 cm⁻¹, 4.2 km/s, 16 ps, 1.3%; branch 2 at q = (2/19, 0, 1/3), ×6, 35 cm⁻¹, 2.8 km/s, 20 ps, 1.2%; branch 3 at q = (1/19, 1/19, 0), ×6, 47 cm⁻¹, 4.9 km/s, 5.6 ps, 1.1%; branch 2 at q = (1/19, 1/19, 2/3), ×12, 41 cm⁻¹, 2.5 km/s, 12 ps, 1.1%. The modes nearest Γ also stand for the longer waves that the mesh misses, so their shares, and those of the lowest frequencies, depend on the mesh. The four-phonon rates are sampled at random, so the lifetime and share of a mode that is scattered mostly that way can be far off.", "It would be 34% higher without four-phonon scattering, 1% higher with one isotope of each element, and the same by relaxation times. Tunnelling between modes gives 14% of it, or 0.24 W/(m K), which is left out of the shares of the heat above. Our own correction for the longest sound waves, which phono3py's mesh samples poorly, gives 5% of the conductivity. In grains of 100 nm, whose walls scatter every phonon, it is 1.54 W/(m K), or 91% as much. That includes 0.24 W/(m K) of tunnelling, which was calculated again with the walls' scattering added to the modes' widths. Of the heat in those grains, tunnelling aside, half is carried below 82 cm⁻¹ and nine tenths below 142, and the lowest three branches carry 86%. With tunnelling, the conductivity within such a grain is 1.95 W/(m K) along a, 1.95 along b and 0.72 along c. Tunnelling isn't calculated again for the mean values without four-phonon scattering and with one isotope of each element, but is held at 0.24 W/(m K).", "By the fitted force constants, the lowest optical mode at Γ is 129 cm⁻¹, moving the atoms mostly perpendicular to c, with 100% of its kinetic energy on Se; and the lowest mode of the waves that double the cell, at q = (0, 0, 3/2), is 42 cm⁻¹, moving the atoms mostly perpendicular to c, with 76% of its kinetic energy on Se and 24% on Sc. A mode can be low because its atoms are heavy, so these shares needn't show which atom is held most loosely.", "At 600 K its phonons are strongly damped. Heat then also shifts their frequencies, which is left out, and can change the value by a third or more.", "A separate calculation of its harmonic spectrum, by frozen waves, found no imaginary mode at its own wavevectors.", "The remaining notes are on the crystal's structure and ground state.", "An estimate puts this formula's other structure higher. It rests on a stored DFT result in VASP's r²SCAN+rVV10, shifted by a fit to the scale of our DFT code's r²SCAN. Only the shift depends on a structure that a learned potential relaxed."]}, "run_times": {"this_property": ["Drawing of randomly displaced supercells: 1 s on 4 vCPUs (AMD EPYC).", "Our DFT code, r²SCAN single point, 16 runs: from 5 s to 16 s (both of those: 32 atoms, 18 k-points) on 16 vCPUs, summing to 2.3 min.", "Our DFT code, r²SCAN single point, 96 runs: from 7 s (20 atoms, 15 k-points) to 37 s (24 atoms, 18 k-points) on 4 vCPUs, summing to 30 min.", "Our DFT code, r²SCAN DFPT permittivity and Born charges with their ground state (4 atoms, 196 k-points, further k-points of its own for the field's response): 20 s on 4 vCPUs (Intel Xeon).", "phono3py and FourPhonon, phonon Boltzmann transport with three-phonon scattering and randomly sampled four-phonon processes, after a fit of force constants to given forces (4 atoms, 3,249 three-phonon q-points): 2.4 min on 16 vCPUs (AMD EPYC).", "Together these used 3.3 vCPU-hours."]}}